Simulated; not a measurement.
{"formula": "TlNpSnSe3", "space_group": "P2_1/m", "property": "orbital make-up of the electronic states", "method": {"name": "r²SCAN+rVV10, with Löwdin's projections of the states", "program": "our DFT code", "known_error": "In our tests on 61 crystals, our DFT code and VASP agreed within 0.05 eV on a centre and 1 point on a share nine times in ten, but another choice of orbitals often changes a share by 10 to 60% of itself, and typically moves a centre by 0.1 eV, or by 0.3 for an early metal's d and 0.7 for a metal's p."}, "notes": ["Our DFT code projects the states on free atoms' orbitals, made orthogonal by Löwdin's method, and our own script averages over energy, so counts and shares are approximate.", "A shell's centre is the mean energy of the middle 80% of its filled states, over all its element's atoms, and its marks are the means around their 10% and 90% points. Its count includes its share of the bonds, so a formally empty shell has one too.", "Energies are from the valence-band top, and states are counted down to −12 eV, or −17 for Tl 6s, Tl 6p, Np 6d, Sn 5s, Sn 5p and Se 4p. A shell may have gaps between its marks, so its centre is a mean and needn't be a level. Weight in a distant band can pull a mark far out, and the centre too.", "In reality the 5f states of Np are much changed by spin–orbit coupling and by correlation, which are left out, so their figures are only a rough guide.", "The shares of the highest filled and the lowest empty state are means over any states that are degenerate with them. Those within 0.3 eV can differ, since a flatter band nearby can outweigh that state.", "The rest of the states lies in shells that aren't named, such as most elements' outer s, or in no orbital, as between the atoms. Most metals' empty p shells aren't projected on, so their neighbours' counts and shares take in part of that weight.", "The d shell of Np is wide enough to take in part of the neighbours' states, so its weight in the filled states can be too high.", "These states are calculated without spin–orbit coupling, which would split Se 4p, Sn 5p and Tl 6p, and could mix or swap the make-up of the band edges.", "The remaining notes are on the crystal's structure and ground state.", "A partly filled 5f shell has several states in r²SCAN, and a calculation can end in one that is up to 0.1 eV per atom above the lowest, with another gap and another ranking of the magnetic orders.", "The ground state's moments on neptunium are the spins alone, without the orbital moments that spin–orbit coupling brings. The real moments on neptunium, and their order, may be quite different, or they may vanish.", "r²SCAN puts the filled 5f levels of neptunium too high and the empty ones too low, so the real gap may be much wider than r²SCAN's.", "The ground state's two gaps alone don't show whether spin–orbit coupling has inverted the bands.", "With spin–orbit coupling a gap in r²SCAN+rVV10 is usually too narrow, unless the bands are inverted, so it needn't be nearer the real one than the gap without.", "r²SCAN+rVV10 can choose the wrong magnetic order, or give one to a crystal that really has none."], "caution": "The crystal's structure or ground state is in some doubt; see the notes after the results.", "structure": {"cell": {"a": 9.236, "b": 4.173, "c": 9.567, "beta": 99.19}, "sites": [["Tl", "2e", 0.1646, 0.25, 0.1729], ["Np", "2e", 0.6359, 0.25, 0.1663], ["Sn", "2e", 0.1395, 0.25, 0.532], ["Se", "2e", 0.1346, 0.25, 0.8164], ["Se", "2e", 0.5868, 0.25, 0.8563], ["Se", "2e", 0.6702, 0.25, 0.4744]], "relaxed_in": "r²SCAN+rVV10", "starting_structure": "a calculated one from the Alexandria database"}, "values": {"filled_shells": {"Tl 6s": {"electrons_per_atom": 1.9, "centre_eV": -5.61, "lower_mark_eV": -7.1, "upper_mark_eV": -2.3}, "Tl 6p": {"electrons_per_atom": 0.9, "centre_eV": null, "lower_mark_eV": null, "upper_mark_eV": -2.0}, "Np 6d": {"electrons_per_atom": 1.9, "centre_eV": null, "lower_mark_eV": null, "upper_mark_eV": -1.9}, "Np 5f": {"electrons_per_atom": 4.2, "centre_eV": -0.71, "lower_mark_eV": -2.0, "upper_mark_eV": -0.3}, "Sn 5s": {"electrons_per_atom": 1.6, "centre_eV": -6.88, "lower_mark_eV": -10.4, "upper_mark_eV": -1.6}, "Sn 5p": {"electrons_per_atom": 2.0, "centre_eV": null, "lower_mark_eV": null, "upper_mark_eV": -1.9}, "Se 4p": {"electrons_per_atom": 4.5, "centre_eV": -3.09, "lower_mark_eV": -5.1, "upper_mark_eV": -1.8}}, "shares_within_0.3_eV_of_the_valence_band_top_percent": {"Np 5f": 75, "Se 4p": 18, "Np 6d": 3, "Tl 6p": 2, "Sn 5p": 1, "Sn 5s": 1, "the rest": 1}, "shares_within_0.3_eV_of_the_conduction_band_bottom_percent": {"Tl 6p": 34, "Sn 5p": 29, "Se 4p": 10, "Np 5f": 9, "Sn 5s": 5, "Np 6d": 4, "Tl 6s": 1, "the rest": 9}, "shares_of_the_highest_filled_state_percent": {"Np 5f": 70, "Se 4p": 26, "Tl 6s": 1, "Np 6d": 1, "Tl 6p": 1, "the rest": 1}, "shares_of_the_lowest_empty_state_percent": {"Tl 6p": 49, "Sn 5p": 28, "Se 4p": 6, "Sn 5s": 4, "Np 5f": 3, "Np 6d": 1, "the rest": 8}, "other_spins_edge_below_the_valence_band_top_eV": 0.41, "other_spins_edge_above_the_conduction_band_bottom_eV": 0.02, "top_and_bottom_have_opposite_spins": true}, "ground_state": {"method": "r²SCAN+rVV10", "program": "our DFT code", "energy_above_hull_meV_per_atom": 55, "magnetic_order": "ferromagnetic", "kind_of_order_is_decided_in_this_method": false}, "notes_on_the_results": {"notes": ["Part of Tl 6p lies far down, among the s bands, which pull its lower mark down to −13.1 eV, and can pull its centre too, which comes out at −4.81 eV, so neither is given as a value.", "Part of Np 6d lies far down, among the s bands, which pull its lower mark down to −13.3 eV, and can pull its centre too, which comes out at −4.52 eV, so neither is given as a value.", "Part of Sn 5p lies far down, among the s bands, which pull its lower mark down to −11.5 eV, and can pull its centre too, which comes out at −4.37 eV, so neither is given as a value.", "The remaining notes are on the crystal's structure and ground state.", "The magnetic order is undecided, since an order that lay near or below parallel spins in rougher runs has no final run on this structure."]}, "run_times": {"this_property": ["Our DFT code, r²SCAN+rVV10 single point with density of states (24 atoms, 48 k-points, 252-point k-mesh for the density of states, spin-polarised): 13 min on 16 vCPUs (Intel Xeon)."]}}